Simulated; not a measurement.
{"formula": "CsEu2Cl5", "space_group": "I4/mcm", "property": "magnetic ordering temperature, exchange couplings and magnons", "method": {"name": "r²SCAN+U (U = 5.4 eV on Eu) linear response, with a classical Monte Carlo", "program": "The DFT code and UppASD 6.0.2", "known_error": "It gave 0.5 to 2.9 times the measured one, and came within a quarter for none."}, "notes": ["These values belong to the calculated collinear order, which may well not be the real one, and another order would have others.", "The spins are turned slightly, with all the electrons free to relax, and the energy is mapped on E = −Σ J e·e over pairs of unit vectors, so a positive J favours parallel spins.", "The model leaves out anisotropy, which can hold a collinear order against a small gain.", "The Curie–Weiss temperature is much rougher than an ordering temperature, and can have the wrong sign where couplings compete.", "A coupling's neighbours are the number of such pairs that an atom of its first site has, on average.", "With the same couplings, quantum spins S would have mean-field and Curie–Weiss temperatures (S + 1)/S times as large as these classical ones.", "The model leaves out the spins' dipolar energy, which matters where they order at a few kelvin.", "With a U the couplings and magnons may still be too strong. Classical spins order too low, which can hide that in the temperature.", "The remaining notes are on the crystal's structure and ground state.", "r²SCAN can make the volume of a compound of divalent Eu 5% too small.", "r²SCAN puts europium's filled 4f states too high, so the real gap may be much wider than r²SCAN's.", "r²SCAN+rVV10 can choose the wrong magnetic order, or give one to a crystal that really has none."], "caution": "Some of these results are doubtful; see the notes after them.", "structure": {"cell": {"a": 8.03, "c": 14.343}, "sites": [["Cs", "4a", 0, 0, 0.25], ["Eu", "8h", 0.1579, 0.6579, 0], ["Cl", "4c", 0, 0, 0], ["Cl", "16l", 0.146, 0.646, 0.3759]], "relaxed_in": "r²SCAN+rVV10", "starting_structure": "a calculated one, made by putting other elements into a structure from the Materials Project or the Crystallography Open Database and relaxing it with the learned potential PET-OMat"}, "values": {"curie_temperature_K": null, "mean_field_temperature_K": null, "curie_weiss_temperature_K": 9.3, "model_keeps_the_order": false, "magnon_bandwidth_meV": null, "mean_spins_with_what_they_induce_μB": {"Eu": 7.0}, "chief_couplings": [{"pair": "Eu–Eu", "distance_Å": 3.59, "neighbours": 1, "J_meV": 2.41}, {"pair": "Eu–Eu", "distance_Å": 4.28, "neighbours": 4, "J_meV": 0.04}, {"pair": "Eu–Eu", "distance_Å": 6.05, "neighbours": 2, "J_meV": -0.09}]}, "ground_state": {"method": "r²SCAN+rVV10", "program": "dft", "energy_above_hull_meV_per_atom": 0, "magnetic_order": "ferromagnetic", "kind_of_order_is_decided_in_this_method": false}, "notes_on_the_results": {"notes": ["Europium's couplings are weak, so they can be sensitive to the PAW data, to the U, and to the orbitals on which that acts, which here are orthogonalised pseudo-atomic ones.", "In this calculation it is an insulator.", "All of one atom's couplings add up to: Eu +2.41 meV. The model fades them out between 7 and 14 Å, and each sum is of the faded ones, though the chief couplings are given whole.", "Cooled in UppASD, the model ends in a spiral or canted state, 0.07 meV per spin below this order. That gain is 5.6% of the cooled state's energy. In that state the Eu–Eu pairs at 4.28 Å that are parallel in this order have a mean cosine of 0.00, and the Eu–Eu pairs at 6.05 Å that are parallel in this order have a mean cosine of −1.00.", "In a classical Monte Carlo (UppASD) the cooled state orders at 0.39 K, against 9.9 K in mean field. Since that state isn't the collinear order that was calculated, neither of its temperatures is given as a value. In one direction its order has next to no stiffness, since its layers or chains are hardly coupled or since couplings cancel, and a lone layer or chain of such spins never quite orders. So the Monte Carlo's figure is only an estimate: the temperature at which the order spreads across the finite sample that was simulated, or across one of its layers. Whether and where the real crystal orders would depend on its anisotropy and on quantum fluctuations, which are left out.", "The response is on a k-mesh of 75 points, with a smearing of 0.05 eV.", "The remaining notes are on the crystal's structure and ground state.", "The magnetic order is undecided, since the lowest states are too close to rank with confidence."]}, "run_times": {"this_property": ["r²SCAN+U single point (16 atoms, 32 k-points, spin-polarised, light settings): 31 s on 4 vCPUs (Intel Xeon).", "r²SCAN+U single point with exchange couplings (16 atoms, 75 k-points, spin-polarised): 9.1 min on 8 vCPUs (Intel Xeon).", "UppASD, classical Heisenberg Monte Carlo temperature scan with the model's ground state (4 spins and 180 couplings per cell, supercells of some thousands of spins): 4.0 min on 2 vCPUs (AMD EPYC).", "Together these used 83 vCPU-minutes."]}}